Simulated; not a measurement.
{"formula": "Bi2Te2Se0.6S0.4", "space_group": "R-3m", "property": "random alloy", "of": {"alloy": "Bi2Te2Se1-xSx", "x": 0.4}, "method": {"name": "r²SCAN+rVV10 on a special quasirandom cell of 75 atoms, at 0 K and without the entropy of mixing; the gap is HSE06's without spin–orbit coupling, self-consistent on one k-point, plus what a dense mesh adds in the end members, and with degenerate band edges averaged", "program": "The DFT code, and icet 4.0 for the arrangement", "known_error": "In our tests on 56 compounds of Tl, Pb or Bi, HSE06 without spin–orbit coupling missed the measured gap by 0.5 eV on average, and was usually too wide; in 15 alloys, mostly of tetrahedral semiconductors, its bowing was 0.2 eV off on average."}, "notes": ["The cell has only 15 shared sites, so it is a rough stand-in for a random alloy.", "The distances are means over each shared site's 6 nearest atoms.", "Our list of phases has no other structure of this formula, so none was compared."], "structure": {"cell": {"a": 4.285, "c": 30.695}, "sites": [["Bi", "6c", 0, 0, 0.392], ["Te", "6c", 0, 0, 0.2172], [{"Se": 0.6, "S": 0.4}, "3a", 0, 0, 0]], "relaxed_in": "r²SCAN+rVV10", "starting_structure": "one between the relaxed Bi2Te2Se and Bi2Te2S, both begun in the structure of Bi2Te2Se, which is a calculated one from the Materials Project"}, "values": {"band_gap_eV": 0.72, "band_gap_with_spin_orbit_eV": null, "gap_type": "direct", "valence_top_at": "Γ", "conduction_bottom_at": "Γ", "bowing_at_this_x_eV": 0.09, "end_members_gaps_in_this_structure_eV": {"Bi2Te2Se": 0.71, "Bi2Te2S": 0.78}, "mixing_energy_meV_per_atom": 1.9, "interaction_parameter_eV_per_shared_site": 0.039, "formation_energy_eV_per_atom": -0.341, "density_g_per_cm3": 7.49, "volume_Å3_per_atom": 32.54, "volume_above_vegards_law_percent": -0.2, "mean_nearest_neighbour_distances_Å": {"Bi–Se": 3.08, "Bi–S": 3.03}}, "ground_state": {"method": "r²SCAN+rVV10", "program": "dft", "energy_above_hull_meV_per_atom": 2}, "notes_on_the_results": {"notes": ["The gap with spin–orbit coupling has no value, since the coupling may have inverted r²SCAN+rVV10's bands, whose gap is 0.54 eV without it. Taken as it stands, the coupling's change of −0.28 eV would give 0.44 eV.", "The structure is the supercell's average, in Bi2Te2Se's symmetry, and the atoms lie up to 0.08 Å from its sites. A learned potential took the relaxation's first steps, and DFT finished it.", "The formation energy is relative to rhombohedral Bi, trigonal Te, orthorhombic S₈ and trigonal Se."]}, "run_times": {"this_property": ["r²SCAN+rVV10 single point, 5 runs (5 atoms): from 4 s (64 k-points, spin-polarised) to 9 s (120 k-points) on 4 vCPUs (AMD EPYC), summing to 32 s.", "r²SCAN+rVV10 relaxation, 2 runs (5 atoms, 121 k-points, 7 steps): 9 to 13 s each on 4 vCPUs (AMD EPYC).", "r²SCAN+rVV10 relaxation, 3 runs: from 5 s (5 atoms, 338 k-points, 5 steps) to 3.0 min (75 atoms, 2×2×2 k-mesh, 7 steps) on 16 vCPUs (AMD EPYC), summing to 3.2 min.", "r²SCAN+rVV10 single point with band energies, 6 runs (5 atoms): from 6 s (169 k-points, bands at 3 k-points) to 12 s (147 k-points, bands at 88 k-points) on 4 vCPUs (AMD EPYC), summing to 50 s.", "r²SCAN+rVV10 single point with band energies (75 atoms, 1 k-point, bands at 4 k-points): 36 s on 16 vCPUs (AMD EPYC).", "r²SCAN+rVV10+SOC single point with band energies, 3 runs (5 atoms): from 7 s (100 k-points, bands at 9 k-points) to 13 s (15 k-points, bands at 4 k-points) on 4 vCPUs (AMD EPYC), summing to 32 s.", "r²SCAN+rVV10+SOC single point with band energies, 2 runs: 6 s (5 atoms, 100 k-points, with a search for the band edges over many further k-points) and 1.7 min (75 atoms, 1 k-point, bands at 1 k-point) on 16 vCPUs (AMD EPYC).", "The learned potential PET-MAD, first guess at the structure, which DFT may not use (5 atoms): 16 s on 4 vCPUs (AMD EPYC).", "The learned potential PET-MAD, relaxations of the shaken end members, with the choice of their supercell (75 atoms): 84 s on 4 vCPUs (AMD EPYC).", "HSE06 single point with band energies, 4 runs (5 atoms, bands at 4 k-points): from 17 s (15 k-points) to 26 s (100 k-points) on 16 vCPUs (AMD EPYC), summing to 86 s.", "icet and the learned potential PET-MAD, search for a special quasirandom structure, and its relaxation to start DFT from (75 atoms): 82 s on 4 vCPUs (AMD EPYC).", "HSE06 single point with unfolded bands (75 atoms, 1 k-point, bands at 2 k-points): 19 min on 32 vCPUs (AMD EPYC).", "Together these used 12 vCPU-hours.", "Of these, the runs added for a random alloy's supercell (methods run: r²SCAN+rVV10, a learned potential, HSE06, r²SCAN+rVV10+SOC) used 12 vCPU-hours.", "A calculation may also rest on runs that weren't added for it.", "Its runs, timed or not, include those on its pure end members."]}}